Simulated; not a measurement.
{"formula": "ZnPt3O6", "space_group": "Cmmm", "property": "electric field gradients and quadrupole couplings", "method": {"name": "r²SCAN", "program": "dft", "known_error": "In our tests on 74 crystals, 83 quadrupole couplings of various elements lay typically 10% from the measured ones, and within 25% four times in five, though small ones can be far off."}, "notes": ["The gradients are for atoms at rest. Vzz is the tensor's principal value of largest size. A coupling is the size of eQVzz/h, for the isotope's tabulated quadrupole moment Q (Stone, IAEA, INDC(NDS)-0833, 2021). A site's number counts its element's sites in the structure's order.", "Spin–orbit coupling is left out, which can move the gradients at and beside Pt. In our tests it moved some heavy elements' by next to nothing, and Bi's in Bi₂Se₃ by over half.", "The remaining notes are on the crystal's structure and ground state.", "The gap of an oxide of Zn, Cd, In or tetravalent Sn in r²SCAN is often half the real one."], "caution": "Some of these results are doubtful; see the notes after them.", "values": {"sites": {"Zn": {"Vzz_1e21_V_per_m2": 5.75, "asymmetry": 0.41, "Vzz_axis": "along a", "isotope": "67Zn", "quadrupole_coupling_size_MHz": 17.0, "highest_NQR_line_MHz": 4.94}, "Pt1": {"Vzz_1e21_V_per_m2": null}, "Pt2": {"Vzz_1e21_V_per_m2": null}, "O1": {"Vzz_1e21_V_per_m2": -12.5, "asymmetry": 0.52, "isotope": "17O", "quadrupole_coupling_size_MHz": 7.71, "highest_NQR_line_MHz": 2.21}, "O2": {"Vzz_1e21_V_per_m2": -11.0, "asymmetry": 0.2, "isotope": "17O", "quadrupole_coupling_size_MHz": 6.82, "highest_NQR_line_MHz": 2.03}}}, "structure": {"cell": {"a": 7.112, "b": 9.937, "c": 3.174}, "sites": [["Zn", "2a", 0, 0, 0], ["Pt", "2b", 0.5, 0, 0], ["Pt", "4f", 0.25, 0.25, 0.5], ["O", "4j", 0, 0.1492, 0.5], ["O", "8p", 0.2109, 0.3722, 0]], "relaxed_in": "r²SCAN", "starting_structure": "a calculated one from the Materials Project"}, "ground_state": {"method": "r²SCAN", "program": "dft", "energy_above_hull_meV_per_atom": 0, "magnetic_order": "none"}, "notes_on_the_results": {"notes": ["In 10²¹ V/m², Vzz comes out as +5.45 (asymmetry 0.98) at Pt1 and +8.68 (asymmetry 0.63) at Pt2. That isn't given as a value, since it's what is left of large parts that cancel, on which our codes have disagreed.", "Where the asymmetry is near 1, Vzz's sign and axis say little."]}, "run_times": {"this_property": ["r²SCAN single point with electric field gradients (10 atoms, 336 k-points): 8 s on 4 vCPUs (AMD EPYC)."]}}